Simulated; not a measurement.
{"material": "Fd-3m Pd₁₃Te₃(100) on Pnnm PtGe₂(101)", "family": "joints between two conductors", "design": {"substrate": "PtGe2", "film": "Pd13Te3", "fit": 1}, "method": "One abrupt interface between two stoichiometric slabs in vacuum, at 0 K, with the film strained to the substrate. Indices are on the axes of each space group's standard setting. Each crystal was relaxed beforehand in r²SCAN+rVV10 in VASP. The learned potential PET-MAD ranked its faces and endings, and with D3 chose the arrangement, and but for magnetic metals and some other magnets set the film's thinning and inner displacements and each slab's far face, which DFT holds as they are. r²SCAN+rVV10 in our DFT code (PAW, 480 eV, dipole correction) relaxed up to 6 Å on each side of the interface, and the same atoms of each slab alone, for up to three pairs of endings. The values are those of the pair with the highest work of separation less the cost of its two cuts, which is the potential's less what the bare slabs gain in DFT.", "check_against_measurements": {"summary": "The works were compared with published values for 30 pairs. The 6 pairs of solid elements, whose values rest on estimated surface energies, were 0.27 J/m² off (root mean square), but the 24 of a metal on a carbide, nitride or boride, mostly measured as liquid drops and then raised by 28% (the median by which the solid metals' calculated surface energies exceed their liquids' measured surface tensions), were 1.3 J/m² too high on average, and their differences hardly beat predicting none (1.15 against 1.26 J/m²). The work functions of 41 faces, nearly all of elements, were 0.31 eV off, and 0.11 eV too low on average. Works between other compounds, and the distance, are unchecked. About a fifth of the library was added after this comparison: most of its magnets, ordered alloys and semimetals, every crystal of over 24 atoms, and those with Pr, Nd or a noble gas.", "properties": {"work of separation": {"bar": "missed, with an error in a change of 1.18 J/m², against a bar of 0.45 and 1.44 for predicting no change", "least_change_taken_as_resolved": "1.45 J/m²"}, "contact potential": {"bar": "missed, with an error in a change of 0.41 eV, against a bar of 0.30 and 0.82 for predicting no change", "least_change_taken_as_resolved": "0.45 eV"}}}, "warnings": ["Only those faces of Pd₁₃Te₃ that have small cells were tried, so it may have one of lower energy.", "Nothing tests how far the two crystals would react in time, or whether this interface could be grown. Other faces, endings or oxygen contents can give very different values."], "caution": "Some of these results are doubtful; see the notes after them.", "substrate": {"formula": "PtGe2", "space_group": "Pnnm", "lattice_lengths_A": [5.759, 6.216, 2.939], "face": "(101)", "cells_in_the_ending": 1, "outer_planes_before_relaxing": "Ge₂, Pt₂ at 0.4 Å, Ge₂ at 0.9 Å, Ge₂ at 2.6 Å", "on_the_relaxed_bare_face": "each element's outermost atom lies at a depth of 0.0 Å for Ge and 0.4 Å for Pt", "bare_work_function_eV": 4.75}, "film": {"formula": "Pd13Te3", "space_group": "Fd-3m", "lattice_lengths_A": [12.745, 12.745, 12.745], "face": "(100)", "cells_in_the_ending": 1, "outer_planes_before_relaxing": "Pd₆Te, Pd at 0.3 Å, Pd₆Te₂ at 1.8 Å", "on_the_relaxed_bare_face": "each element's outermost atom lies at a depth of 0.0 Å for Te and 0.6 Å for Pd", "note": "The lattice lengths are the unstrained crystal's, and the bare levels the strained film's.", "bare_work_function_eV": 4.85}, "fit": "1 cell of Pd₁₃Te₃(100) on 2 of PtGe₂(101), with [01-1] along [1-1-1], in 80.4 Å² and 124 atoms; the film is strained by +1.5% and −2.5% in the plane and +1.0% along its normal", "values": {"work_of_separation_J_per_m2": 2.72, "shortest_distance_across_A": 2.39, "contact_potential_eV": 0.11}, "standard_errors": {}, "definitions": {"work_of_separation_J_per_m2": "The energy to part the interface into two relaxed slabs, with the film still strained.", "shortest_distance_across_A": "The shortest distance between an atom of the substrate and one of the film.", "contact_potential_eV": "The film's work function less the substrate's, on the bare faces that join."}, "search": ["the learned potential PET-MAD, with D3's dispersion, relaxed 40 placings of 3 pairs of endings, and has a work of separation of 2.83 J/m² for this one", "PtGe₂ ends, before relaxing and in one cell of its face, in Ge₂, Pt₂ at 0.4 Å, Ge₂ at 0.9 Å, Ge₂ at 2.6 Å", "Pd₁₃Te₃ ends, before relaxing and in one cell of its face, in Pd₆Te, Pd at 0.3 Å, Pd₆Te₂ at 1.8 Å"], "other_endings": ["in the same DFT with Pd₁₃Te₃ ending in Pd₃Te, Pd₆Te at 1.7 Å, Pd at 1.9 Å (the cut goes through a plane of Pd₆Te₂, and leaves it partly filled, with Pd₃Te), which ranks 0.19 J/m² behind: contact potential +0.03 eV and work of separation 2.51 J/m², with a bare work function of 4.78 eV for Pd₁₃Te₃ and Pd–Ge nearest across (its joined cell's furthest atom, of Ge, moved 1.29 Å; less sure, for a rearranged joined cell and a rearranged bare slab)", "in the same DFT with Pd₁₃Te₃ ending in Pd₃Te, Pd₆Te at 1.6 Å, Pd at 1.8 Å (the cut goes through a plane of Pd₆Te₂, and leaves it partly filled, with Pd₃Te), which ranks 0.23 J/m² behind: contact potential −0.03 eV and work of separation 2.48 J/m², with a bare work function of 4.71 eV for Pd₁₃Te₃ and Pd–Ge nearest across (its joined cell's furthest atom, of Ge, moved 1.39 Å; less sure, for a rearranged joined cell)"], "bonding": "shortest distance across 2.39 Å (Pd–Ge, the film's atom first); contacts within 1.17 times their covalent radii and 0.7 Å of both atoms' shortest: Pd–Ge 19.9 per nm² at 2.39–2.91 Å, Pd–Pt 12.4 per nm² at 2.72–3.18 Å, Te–Ge 1.2 per nm² at 3.01 Å", "structure": {"cell_A": [[6.216, 6.465, 0.0], [-6.216, 6.465, 0.0], [0.0, 0.0, 38.4]], "symbols": "Ge Ge Pt Pt Ge Ge Ge Ge Pt Pt Ge Ge Ge Ge Pt Pt Ge Ge Ge Ge Pt Pt Ge Ge Ge Ge Pt Pt Ge Ge Ge Ge Pt Pt Ge Ge Ge Ge Pt Pt Ge Ge Ge Ge Pt Pt Ge Ge Ge Ge Pt Pt Ge Ge Ge Ge Pt Pt Ge Ge Pd Pd Pd Pd Te Te Pd Pd Pd Pd Pd Pd Pd Pd Te Pd Pd Pd Pd Pd Te Te Pd Pd Pd Pd Pd Pd Pd Pd Te Pd Pd Pd Pd Pd Te Te Pd Pd Pd Pd Pd Pd Pd Pd Te Pd Pd Pd Pd Pd Te Te Pd Pd Pd Pd Pd Pd Pd Pd Te Pd", "substrate_atoms": 60, "positions_from_the_learned_potential_A": [[2.3, 4.62, 7.17], [0.83, 1.39, 7.17], [0.06, 5.57, 7.53], [-3.15, 8.81, 7.53], [3.97, 6.48, 7.64], [-0.84, 9.71, 7.64], [2.3, 3.18, 9.7], [0.81, 6.41, 9.71], [-0.01, 4.03, 10.04], [-3.09, 7.26, 10.04], [3.92, 4.93, 10.43], [-0.81, 8.16, 10.43], [-3.9, 8.28, 12.23], [0.79, 5.05, 12.23], [-0.0, 2.67, 12.66], [3.11, 5.9, 12.66], [-2.32, 9.99, 13.1], [-0.79, 6.76, 13.1], [-3.9, 6.93, 14.83], [0.82, 3.65, 14.84], [0.01, 1.28, 15.3], [3.11, 4.54, 15.32], [-2.3, 8.65, 15.7], [-0.8, 11.84, 15.77], [2.32, 5.39, 17.57], [0.9, 2.13, 17.47], [-0.06, 12.72, 17.97], [-3.04, 9.49, 17.94], [-2.3, 7.11, 18.16], [-0.55, 10.17, 18.84], [-3.92, 4.62, 7.17], [0.83, 7.85, 7.17], [0.06, 12.04, 7.53], [3.07, 8.81, 7.53], [-2.25, 6.48, 7.64], [-0.84, 3.25, 7.64], [2.3, 9.65, 9.7], [-5.41, 6.41, 9.71], [-0.01, 10.49, 10.04], [3.12, 7.26, 10.04], [-2.29, 4.93, 10.43], [-0.81, 1.7, 10.43], [2.32, 8.28, 12.23], [0.79, 11.51, 12.23], [-0.0, 9.14, 12.66], [-3.11, 5.9, 12.66], [-2.32, 3.53, 13.1], [5.43, 6.76, 13.1], [2.31, 6.9, 14.84], [0.79, 10.16, 14.84], [0.01, 7.77, 15.28], [-3.13, 4.54, 15.28], [3.92, 8.63, 15.66], [-0.81, 5.36, 15.64], [-3.97, 5.47, 17.48], [0.87, 8.66, 17.45], [-0.01, 6.31, 17.76], [3.14, 9.6, 17.84], [3.88, 7.23, 18.24], [-0.66, 3.86, 18.35], [2.55, 3.22, 31.23], [-0.05, 0.61, 31.23], [-0.25, 3.43, 31.02], [-3.46, 6.86, 31.03], [-0.22, 9.94, 31.2], [2.73, 6.83, 31.2], [-3.4, 3.56, 31.06], [-0.31, 6.72, 31.06], [1.25, 8.38, 29.64], [4.36, 5.15, 29.72], [-1.81, 8.55, 29.59], [4.32, 8.21, 29.58], [1.07, 11.61, 29.61], [1.44, 5.14, 29.61], [-1.86, 5.14, 29.85], [1.25, 1.92, 29.29], [-3.21, 6.56, 28.15], [-0.5, 3.73, 28.16], [-0.31, 6.74, 28.0], [-3.4, 3.56, 28.0], [5.88, 6.73, 28.0], [2.84, 3.56, 28.0], [2.68, 6.86, 27.86], [-0.18, 9.89, 27.86], [4.36, 5.15, 26.53], [1.25, 1.91, 26.41], [1.25, 4.99, 26.41], [-4.96, 5.3, 26.41], [-1.69, 1.91, 26.41], [-2.02, 8.38, 26.41], [1.25, 8.38, 26.41], [-1.86, 5.15, 26.26], [2.68, 9.86, 24.94], [-0.18, 6.9, 24.93], [-0.33, 9.98, 24.81], [2.82, 6.79, 24.81], [-0.32, 3.5, 24.82], [-3.39, 6.8, 24.81], [2.96, 3.61, 24.68], [5.76, 6.66, 24.72], [1.22, 1.86, 23.3], [-1.86, 5.17, 23.25], [-1.83, 2.01, 23.16], [-1.8, 8.22, 23.13], [1.16, 5.14, 23.34], [-4.9, 5.18, 23.31], [4.39, 5.14, 23.19], [1.2, 8.41, 23.07], [2.86, 6.63, 21.71], [-0.37, 10.2, 21.55], [5.86, 6.58, 21.36], [2.84, 3.59, 21.61], [-0.12, 6.66, 21.6], [2.71, 10.06, 21.74], [-3.51, 6.7, 21.57], [-0.21, 3.58, 21.6], [-1.85, 5.26, 19.95], [1.29, 8.2, 19.86], [1.52, 11.26, 19.77], [1.23, 5.08, 19.84], [-1.67, 8.27, 20.18], [-1.97, 2.1, 20.2], [1.25, 1.9, 20.4], [4.02, 5.22, 19.68]], "relaxed_positions_A": [[2.3, 4.62, 7.17], [0.83, 1.39, 7.17], [0.06, 5.57, 7.53], [-3.15, 8.81, 7.53], [3.97, 6.48, 7.64], [-0.84, 9.71, 7.64], [2.3, 3.18, 9.7], [0.81, 6.41, 9.71], [-0.01, 4.03, 10.04], [-3.09, 7.26, 10.04], [3.92, 4.93, 10.43], [-0.81, 8.16, 10.43], [-3.9, 8.28, 12.23], [0.79, 5.05, 12.23], [0.0, 2.67, 12.66], [3.11, 5.9, 12.66], [-2.32, 9.99, 13.1], [-0.79, 6.76, 13.1], [-3.91, 6.95, 14.82], [0.81, 3.69, 14.83], [-0.0, 1.32, 15.28], [3.1, 4.58, 15.28], [-2.33, 8.68, 15.69], [-0.81, 11.89, 15.74], [2.34, 5.39, 17.54], [0.86, 2.09, 17.48], [-0.09, 12.66, 17.99], [-3.07, 9.45, 17.93], [-2.32, 7.09, 18.23], [-0.51, 10.18, 18.85], [-3.92, 4.62, 7.17], [0.83, 7.85, 7.17], [0.06, 12.04, 7.53], [3.07, 8.81, 7.53], [-2.25, 6.48, 7.64], [-0.84, 3.25, 7.64], [2.3, 9.65, 9.7], [-5.41, 6.41, 9.71], [-0.01, 10.49, 10.04], [3.12, 7.26, 10.04], [-2.29, 4.93, 10.43], [-0.81, 1.7, 10.43], [2.32, 8.28, 12.23], [0.79, 11.51, 12.23], [0.0, 9.14, 12.66], [-3.11, 5.9, 12.66], [-2.32, 3.53, 13.1], [5.43, 6.76, 13.1], [2.3, 6.93, 14.83], [0.77, 10.19, 14.83], [-0.01, 7.79, 15.28], [-3.14, 4.56, 15.28], [3.9, 8.65, 15.66], [-0.81, 5.39, 15.64], [-3.97, 5.48, 17.46], [0.82, 8.65, 17.45], [-0.02, 6.28, 17.78], [3.11, 9.56, 17.84], [3.86, 7.22, 18.33], [-0.7, 3.86, 18.37], [2.57, 3.26, 31.27], [-0.03, 0.65, 31.27], [-0.24, 3.47, 31.06], [-3.44, 6.9, 31.07], [-0.2, 9.98, 31.24], [2.75, 6.87, 31.24], [-3.38, 3.6, 31.1], [-0.29, 6.76, 31.1], [1.27, 8.42, 29.68], [4.38, 5.19, 29.76], [-1.8, 8.59, 29.63], [4.33, 8.25, 29.62], [1.09, 11.66, 29.64], [1.46, 5.18, 29.65], [-1.84, 5.19, 29.89], [1.27, 1.96, 29.33], [-3.19, 6.61, 28.19], [-0.48, 3.78, 28.2], [-0.29, 6.78, 28.04], [-3.39, 3.6, 28.03], [5.9, 6.78, 28.04], [2.86, 3.6, 28.04], [2.7, 6.9, 27.9], [-0.16, 9.94, 27.9], [4.38, 5.19, 26.57], [1.27, 1.95, 26.45], [1.27, 5.03, 26.45], [-4.94, 5.34, 26.45], [-1.67, 1.95, 26.45], [-2.0, 8.42, 26.45], [1.27, 8.42, 26.45], [-1.84, 5.19, 26.29], [2.7, 9.9, 24.97], [-0.16, 6.94, 24.97], [-0.32, 9.99, 24.83], [2.86, 6.85, 24.83], [-0.31, 3.54, 24.84], [-3.35, 6.85, 24.82], [2.99, 3.64, 24.69], [5.79, 6.72, 24.77], [1.23, 1.89, 23.36], [-1.85, 5.22, 23.28], [-1.8, 2.05, 23.15], [-1.75, 8.22, 23.09], [1.18, 5.23, 23.42], [-4.88, 5.2, 23.36], [4.45, 5.2, 23.25], [1.22, 8.44, 23.07], [2.92, 6.66, 21.71], [-0.35, 10.25, 21.54], [5.9, 6.57, 21.29], [2.85, 3.67, 21.72], [-0.01, 6.67, 21.55], [2.73, 10.1, 21.76], [-3.52, 6.72, 21.58], [-0.17, 3.67, 21.71], [-1.8, 5.28, 20.02], [1.39, 8.22, 19.86], [1.58, 11.26, 19.76], [1.25, 4.95, 19.78], [-1.69, 8.32, 20.2], [-1.86, 2.21, 20.2], [1.27, 1.99, 20.46], [4.01, 5.17, 19.69]], "largest_force_eV_per_A": 0.049}, "notes_on_the_results": {"warnings": ["Alone, the slab of Pd₁₃Te₃ has rearranged, moving an atom of Te by 1.5 Å. Its bare levels are that slab's, and the work is measured against it."]}, "run_times": ["structure search with the learned potential PET-MAD and D3 (124 atoms): 520 s on 16 vCPUs (AMD EPYC).", "r²SCAN+rVV10 relaxation of a slab in our DFT code, 7 runs (60 to 124 atoms): 48 to 524 s each on 16 vCPUs (AMD EPYC, Intel Xeon).", "r²SCAN+rVV10 single point of a slab in our DFT code, 7 runs (60 to 124 atoms): 70 to 574 s each on 16 vCPUs (AMD EPYC)."]}